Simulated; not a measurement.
{"formula": "CoPt6Cu", "space_group": "P4/mmm", "property": "relaxed structure and formation energy", "method": {"name": "r²SCAN", "program": "our DFT code", "known_error": "On magnetic metals in our tests, it missed measured formation enthalpies by 0.08 eV per atom and volumes by 2% on average. Its competing phases and elements may have used any of our builds. Put on one zero, their energies agreed within 0.13 meV per atom in nine of ten, but about one magnetic run in fifty ended in another state."}, "notes": ["A learned potential took the relaxation's first steps, and DFT finished it. No distortion of lower symmetry was looked for, except any that an order of spins or orbitals brings, so the crystal may be unstable against one.", "The values with spin–orbit coupling rest on a further run, with no atom moved and the spins started along c. All the others leave it out. In our tests on six compounds, our DFT code and VASP differed by 0.01 eV per atom on average in the coupling's effect on the formation energy.", "The hull is built from a list of measured and predicted phases of these elements, in the same method. Most of those were relaxed by a learned potential and then loosely by DFT, which in a few left the potential's cell as it was.", "In our tests the cohesive energies of 22 transition metals missed by 0.4 eV per atom on average, and a compound carries its elements' errors in proportion.", "The states at the Fermi level are averaged over about 0.1 eV.", "A label such as Pt1 counts that element's sites, in the structure's order.", "The formation energy is relative to ferromagnetic fcc Co (lower in r²SCAN than its usual form), fcc Pt and fcc Cu.", "Our list of phases has no other structure of this formula, so none was compared.", "r²SCAN puts the magnetic metals Cr, Fe and Co too low in energy beside many of their compounds, so one that has been made can seem unstable, most of all where that element is among its competing phases. In our tests, the formation energies of CoSb, Co₂P, Zr₂Co, HfCo₂, FeGe, FeSi and Cr₃Si lay about 0.1 to 0.2 eV per atom above measured ones, but those of Pt's alloys with Cr or Fe (CrPt₃, FePt, FePt₃ and Fe₃Pt) lay about as far below.", "r²SCAN can give a metal moments that are too large, or that the real one lacks, and can choose the wrong order."], "structure": {"cell": {"a": 3.864, "c": 7.743}, "sites": [["Co", "1a", 0, 0, 0], ["Pt", "1c", 0.5, 0.5, 0], ["Pt", "1d", 0.5, 0.5, 0.5], ["Pt", "4i", 0, 0.5, 0.2494], ["Cu", "1b", 0, 0, 0.5]], "relaxed_in": "r²SCAN", "before_relaxation": {"source": "a calculated one from the Alexandria database", "space_group": "P4/mmm", "cell": {"a": 3.9, "c": 7.778}, "sites": [["Co", "1a", 0, 0, 0], ["Pt", "1c", 0.5, 0.5, 0], ["Pt", "1d", 0.5, 0.5, 0.5], ["Pt", "4i", 0, 0.5, 0.2478], ["Cu", "1b", 0, 0, 0.5]]}}, "values": {"formation_energy_eV_per_atom": -0.139, "energy_above_hull_meV_per_atom": 0, "cohesive_energy_eV_per_atom": 5.48, "band_gap_eV": 0.0, "states_at_fermi_level_per_eV_per_atom": 0.76, "unenhanced_sommerfeld_coefficient_mJ_per_K2_per_mol_of_atoms": 1.79, "density_g_per_cm3": 18.57, "volume_Å3_per_atom": 14.45, "magnetic_order": "antiferromagnetic", "kind_of_order_is_decided_in_this_method": true, "net_moment_μB_per_formula_unit": 0.0, "formation_energy_with_spin_orbit_eV_per_atom": -0.125, "band_gap_with_spin_orbit_eV": 0.0, "states_at_fermi_level_with_spin_orbit_per_eV_per_atom": 0.77, "dimensions_of_bonding": 3, "is_polar": false, "nearest_neighbours_Å": {"Co–Pt": 2.73, "Pt–Cu": 2.73, "Pt–Pt": 2.73}, "neighbours": {"Co": "12 Pt at 2.73 Å [cuboctahedron]", "Pt1": "8 Pt at 2.73 Å and 4 Co at 2.73 Å [cuboctahedron]", "Pt2": "4 Cu at 2.73 Å and 8 Pt at 2.74 Å [cuboctahedron]", "Pt3": "2 Co at 2.73 Å, 8 Pt (6 at 2.73 and 2 at 2.74 Å) and 2 Cu at 2.74 Å [cuboctahedron]", "Cu": "12 Pt (4 at 2.73 and 8 at 2.74 Å) [cuboctahedron]"}, "shortest_distances_of_other_pairs_Å": {"Co–Co": 3.86, "Cu–Cu": 3.86, "Co–Cu": 3.87}, "lowest_mixture_of_other_formulas": [{"formula": "Co2Pt9Cu", "space_group": "P4/mmm", "share_of_atoms": 0.75, "formation_energy_eV_per_atom": -0.136, "structure_is_from": "Alexandria"}, {"formula": "Pt3Cu", "space_group": "Cmmm", "share_of_atoms": 0.25, "formation_energy_eV_per_atom": -0.141, "structure_is_from": "Alexandria"}], "energy_above_that_mixture_meV_per_atom": -2}, "measured": ["Measured on CuCoPt6 (alloy, Pm-3m): saturation moment per atom 0.35 μB (5 K, SQUID magnetization at 5 T)."], "notes_on_the_results": {"notes": ["The relaxed crystal is itself among the listed phases, one from Alexandria."]}, "run_times": {"relaxation_and_ground_state": ["The learned potential PET-OMat, first guess at the structure, which DFT may not use (8 atoms): 12 s on 4 vCPUs (Intel Xeon).", "Our DFT code, r²SCAN single point, 10 runs: from 8 s (8 atoms, 72 k-points, spin-polarised) to 74 s (8 atoms, 810 k-points, spin-polarised) on 4 vCPUs, summing to 4.2 min.", "Our DFT code, r²SCAN single point, 4 runs (16 atoms, spin-polarised): from 13 s (192 k-points, light settings) to 31 s (400 k-points) on 16 vCPUs (AMD EPYC), summing to 78 s.", "Our DFT code, r²SCAN relaxation, 4 runs (spin-polarised, 4 steps): from 11 s (8 atoms, 384 k-points) to 42 s (16 atoms, 400 k-points) on 16 vCPUs (AMD EPYC), summing to 96 s.", "Our DFT code, r²SCAN single point with band energies (16 atoms, 400 k-points, bands at 190 k-points, spin-polarised): 56 s on 16 vCPUs (AMD EPYC).", "Our DFT code, r²SCAN single point with density of states (16 atoms, 108 k-points, 864-point k-mesh for the density of states, spin-polarised): 34 s on 16 vCPUs (AMD EPYC).", "Our DFT code, r²SCAN+SOC single point with density of states (16 atoms, 108 k-points, 864-point k-mesh for the density of states): 2.1 min on 16 vCPUs (AMD EPYC).", "Together these used 2.0 vCPU-hours."]}}